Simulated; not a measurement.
{"material": "amorphous Mg₀.₆Si₀.₄O₁.₀₂N₀.₂₅ on GaN", "family": "amorphous insulators on GaN and silicon carbide", "design": {"channel": "GaN", "host": "Mg", "guest": "Si", "share": 0.4, "nitrogen": 0.2}, "what": "one cell of amorphous Mg₀.₆Si₀.₄O₁.₀₂N₀.₂₅", "formula": "Mg33N14O56Si22", "method": "Quenched from the melt with the learned potential PET-MAD, which also gave the vibrations, and relaxed with its cell in r²SCAN (our DFT code). The gap with vibrations is from one snapshot, so its difference from the gap at rest is noisy. A gap is at Γ. It passes over one filled level for every 20 anions, and up to as many empty ones that are spread over fewer than ten atoms. The optical permittivity is from r²SCAN in VASP.", "check_against_measurements": {"summary": "Barriers for holes were compared with 18 photoemission values from three groups, mostly of simple oxides on GaN. A change of insulator within one group's values was 0.63 eV off, against 1.03 eV for predicting no change, but among the metal oxides alone it was hardly better than predicting no change. Barriers for electrons failed the same check (1.6 eV off, no better than no change), and oxynitrides, the interface's own dipole and the other properties are unchecked.", "properties": {"barrier for holes": {"bar": "missed, with an error in a change of 0.63 eV, where 0.5 was allowed and predicting no change gives 1.03", "least_change_taken_as_resolved": "0.65 eV"}}, "failed": {"barrier for electrons": "an error in a change of 1.63 eV, against a bar of 0.50 and 1.60 for predicting no change"}}, "known_limit": "Against 12 measured cases on GaN and SiC, ten of this method's conduction edges were within about 0.8 eV, as often high as low. MgO's was about 3 eV too low, and that of an oxide of Al and Ti 1.5 eV too high. So a change in the barrier for electrons between insulators was no better than predicting none.", "caveats": ["By our own rule, a cell is partly crystallised if its cations' strongest Bragg peak is over half a perfect crystal's. Glassy ones have 0.15 to 0.4 of it, and some lie between.", "The hybrid's gaps of these glasses can miss those of real films by about 2 eV either way. Silica's is 9.9 eV against a measured 8.9 (Afanas'ev and Stesmans, 2000), and MgO's barriers on GaN are 2.3 eV for holes and 0.1 for electrons, against a measured 1.2 and 2.8 (Supardan and colleagues, 2019)."], "quench_ps": 13.8, "partly_crystallised": false, "density_g_cm3": 2.811, "optical_permittivity_zz": 2.853, "gap_ev": {"r2scan": 3.357, "hse06": 4.249, "dielectric_dependent_pbe0": 5.855, "dielectric_dependent_pbe0_with_vibrations": 5.749}, "cations": {"Mg": {"anions_around": 4.606, "median_bond_angstrom": 2.054}, "Si": {"anions_around": 4.0, "median_bond_angstrom": 1.659}}, "largest_force_left_ev_angstrom": 0.049, "structure_from_learned_potential": {"lattice_angstrom": [[11.436, 0.0, 0.0], [0.0, 11.436, 0.0], [0.0, 0.0, 11.436]], "sites_fractional": [["Si", 0.2997, 0.9393, 0.5606], ["O", 0.7778, 0.8295, 0.3], ["N", 0.0048, 0.2316, 0.1978], ["O", 0.8125, 0.6318, 0.1194], ["O", 0.609, 0.6766, 0.3615], ["O", 0.2768, 0.6427, 0.3855], ["O", 0.1218, 0.1238, 0.585], ["Si", 0.7824, 0.5627, 0.7527], ["N", 0.2709, 0.4992, 0.6499], ["Si", 0.382, 0.2289, 0.1839], ["O", 0.5014, 0.387, 0.6471], ["N", 0.1517, 0.2256, 0.384], ["N", 0.1778, 0.5063, 0.9646], ["O", 0.9617, 0.0709, 0.8334], ["Mg", 0.4046, 0.8198, 0.9376], ["O", 0.3846, 0.3785, 0.952], ["Mg", 0.986, 0.7265, 0.6527], ["Mg", 0.5079, 0.0209, 0.0348], ["Si", 0.5582, 0.2858, 0.2881], ["Si", 0.6586, 0.8105, 0.3685], ["O", 0.6694, 0.0054, 0.0402], ["Si", 0.5546, 0.5176, 0.66], ["Si", 0.8636, 0.5341, 0.2076], ["Mg", 0.0173, 0.3859, 0.7961], ["Mg", 0.6439, 0.6088, 0.1862], ["Si", 0.5757, 0.6138, 0.9111], ["Mg", 0.5473, 0.8218, 0.6253], ["Si", 0.1044, 0.9032, 0.2168], ["O", 0.2455, 0.1074, 0.8809], ["Mg", 0.6117, 0.0936, 0.6877], ["Mg", 0.6748, 0.8954, 0.8932], ["Mg", 0.7394, 0.1375, 0.1261], ["Si", 0.2115, 0.8256, 0.7553], ["O", 0.4113, 0.8589, 0.5173], ["Si", 0.8737, 0.1295, 0.7342], ["Si", 0.141, 0.2854, 0.2521], ["Mg", 0.11, 0.1456, 0.7628], ["O", 0.1719, 0.9058, 0.5105], ["O", 0.842, 0.6886, 0.7333], ["O", 0.6775, 0.2082, 0.2729], ["Si", 0.3577, 0.0533, 0.8069], ["O", 0.8219, 0.3246, 0.493], ["Mg", 0.9219, 0.7579, 0.3523], ["N", 0.4378, 0.1991, 0.3213], ["Si", 0.2204, 0.3623, 0.6388], ["O", 0.3277, 0.0646, 0.4925], ["Mg", 0.4776, 0.2767, 0.5124], ["N", 0.4962, 0.3347, 0.1573], ["O", 0.303, 0.2699, 0.5645], ["N", 0.2941, 0.9505, 0.713], ["Mg", 0.3534, 0.6265, 0.7223], ["Mg", 0.0718, 0.4968, 0.4053], ["O", 0.7149, 0.5908, 0.8835], ["Mg", 0.7891, 0.8875, 0.6063], ["Mg", 0.9915, 0.2555, 0.5134], ["O", 0.6204, 0.7718, 0.1334], ["O", 0.0712, 0.8492, 0.76], ["O", 0.8736, 0.0346, 0.6263], ["O", 0.1503, 0.9386, 0.0847], ["Mg", 0.4687, 0.3142, 0.8034], ["O", 0.4197, 0.8819, 0.0969], ["O", 0.2343, 0.6521, 0.1429], ["Mg", 0.4488, 0.676, 0.4352], ["Mg", 0.2126, 0.3312, 0.9522], ["O", 0.9526, 0.5853, 0.3076], ["O", 0.9424, 0.4464, 0.1207], ["O", 0.443, 0.9743, 0.8875], ["Si", 0.223, 0.1687, 0.4925], ["Mg", 0.7546, 0.3024, 0.8937], ["Mg", 0.1875, 0.7433, 0.4888], ["Si", 0.1258, 0.6129, 0.8818], ["O", 0.2482, 0.7388, 0.6487], ["O", 0.5717, 0.3757, 0.3992], ["O", 0.4448, 0.1509, 0.7498], ["O", 0.033, 0.3053, 0.9615], ["Si", 0.5105, 0.3957, 0.0233], ["O", 0.0056, 0.8066, 0.2066], ["O", 0.5519, 0.9019, 0.3057], ["Mg", 0.3352, 0.5455, 0.0224], ["O", 0.6504, 0.9224, 0.7221], ["Mg", 0.2366, 0.0885, 0.0546], ["N", 0.2531, 0.7376, 0.877], ["O", 0.661, 0.8496, 0.5023], ["Si", 0.127, 0.5377, 0.6287], ["O", 0.5057, 0.5512, 0.7981], ["O", 0.747, 0.4841, 0.2686], ["O", 0.913, 0.1206, 0.4053], ["Si", 0.2811, 0.7112, 0.2627], ["O", 0.8503, 0.4414, 0.7958], ["Mg", 0.9638, 0.9106, 0.8809], ["O", 0.1852, 0.3073, 0.7685], ["N", 0.6997, 0.5122, 0.6394], ["Mg", 0.7468, 0.1791, 0.4345], ["N", 0.0625, 0.5795, 0.7543], ["O", 0.9562, 0.2444, 0.6966], ["Mg", 0.1596, 0.7745, 0.0365], ["O", 0.8287, 0.8473, 0.9582], ["O", 0.2173, 0.8367, 0.2814], ["N", 0.0883, 0.4024, 0.5697], ["O", 0.1363, 0.4293, 0.2642], ["N", 0.7421, 0.1918, 0.7583], ["O", 0.5964, 0.3393, 0.9262], ["O", 0.5915, 0.1332, 0.5172], ["O", 0.0325, 0.6923, 0.9619], ["Mg", 0.7838, 0.8872, 0.1298], ["Mg", 0.487, 0.0464, 0.4053], ["O", 0.8192, 0.2642, 0.0435], ["Mg", 0.1039, 0.5229, 0.1256], ["Mg", 0.7935, 0.3389, 0.658], ["O", 0.4009, 0.1213, 0.0935], ["Mg", 0.8582, 0.682, 0.9643], ["O", 0.4223, 0.7239, 0.2531], ["N", 0.2393, 0.2546, 0.1434], ["N", 0.524, 0.549, 0.0361], ["Si", 0.5053, 0.824, 0.1899], ["O", 0.932, 0.8267, 0.5158], ["O", 0.5517, 0.752, 0.8927], ["Si", 0.9579, 0.1061, 0.2699], ["Si", 0.9504, 0.3033, 0.0771], ["Mg", 0.7215, 0.4501, 0.4353], ["O", 0.493, 0.6369, 0.6004], ["O", 0.8644, 0.0397, 0.1875], ["Mg", 0.0112, 0.9884, 0.5164], ["O", 0.0699, 0.0149, 0.2933], ["O", 0.0734, 0.6274, 0.527]]}, "structure_after_r2scan": {"lattice_angstrom": [[11.611, -0.045, -0.007], [-0.045, 11.464, 0.143], [-0.007, 0.143, 11.15]], "sites_fractional": [["Si", 0.2971, 0.9534, 0.5681], ["O", 0.7839, 0.8158, 0.2934], ["N", 0.0063, 0.225, 0.1973], ["O", 0.8173, 0.6299, 0.1098], ["O", 0.6299, 0.649, 0.349], ["O", 0.3014, 0.6279, 0.3876], ["O", 0.1159, 0.1222, 0.5959], ["Si", 0.7795, 0.5656, 0.7492], ["N", 0.2676, 0.5032, 0.643], ["Si", 0.3786, 0.2328, 0.194], ["O", 0.5082, 0.3802, 0.642], ["N", 0.1363, 0.2337, 0.3911], ["N", 0.1916, 0.51, 0.9611], ["O", 0.9632, 0.09, 0.853], ["Mg", 0.3908, 0.8248, 0.9397], ["O", 0.3859, 0.3703, 0.943], ["Mg", 0.9898, 0.7289, 0.6462], ["Mg", 0.5043, 0.0231, 0.0463], ["Si", 0.5531, 0.3006, 0.2894], ["Si", 0.6678, 0.7863, 0.3654], ["O", 0.6653, 0.0078, 0.0452], ["Si", 0.5594, 0.5115, 0.6492], ["Si", 0.8593, 0.5268, 0.2001], ["Mg", 0.0142, 0.3948, 0.7921], ["Mg", 0.6512, 0.6019, 0.164], ["Si", 0.5673, 0.6159, 0.9001], ["Mg", 0.545, 0.8236, 0.6168], ["Si", 0.1278, 0.9007, 0.2424], ["O", 0.2499, 0.1192, 0.8893], ["Mg", 0.6111, 0.0916, 0.6901], ["Mg", 0.6637, 0.8925, 0.8947], ["Mg", 0.7382, 0.1391, 0.1323], ["Si", 0.2068, 0.8317, 0.7591], ["O", 0.4204, 0.8989, 0.5268], ["Si", 0.8728, 0.1343, 0.7453], ["Si", 0.1356, 0.2899, 0.2526], ["Mg", 0.1084, 0.1527, 0.7759], ["O", 0.1772, 0.9028, 0.5164], ["O", 0.8463, 0.6891, 0.7324], ["O", 0.6693, 0.222, 0.274], ["Si", 0.3545, 0.06, 0.8115], ["O", 0.8159, 0.3316, 0.4836], ["Mg", 0.9283, 0.7534, 0.3555], ["N", 0.438, 0.2118, 0.3355], ["Si", 0.2115, 0.3699, 0.6379], ["O", 0.3146, 0.0784, 0.4926], ["Mg", 0.4675, 0.2705, 0.515], ["N", 0.486, 0.3406, 0.157], ["O", 0.2918, 0.2765, 0.5673], ["N", 0.2836, 0.9616, 0.7222], ["Mg", 0.3651, 0.6209, 0.7046], ["Mg", 0.0653, 0.5012, 0.4023], ["O", 0.706, 0.6006, 0.8752], ["Mg", 0.7866, 0.8789, 0.6082], ["Mg", 0.9842, 0.2623, 0.5095], ["O", 0.627, 0.7671, 0.1115], ["O", 0.0676, 0.8532, 0.748], ["O", 0.8801, 0.0123, 0.6653], ["O", 0.1675, 0.9436, 0.1085], ["Mg", 0.471, 0.3101, 0.8009], ["O", 0.4254, 0.8769, 0.1023], ["O", 0.2346, 0.6564, 0.1474], ["Mg", 0.4752, 0.5815, 0.4012], ["Mg", 0.215, 0.3366, 0.9499], ["O", 0.9314, 0.5754, 0.3162], ["O", 0.9419, 0.4422, 0.1183], ["O", 0.4397, 0.9815, 0.8945], ["Si", 0.2105, 0.1755, 0.4999], ["Mg", 0.7525, 0.3056, 0.8945], ["Mg", 0.2215, 0.7434, 0.4877], ["Si", 0.1331, 0.6214, 0.8862], ["O", 0.2668, 0.748, 0.6585], ["O", 0.5579, 0.4057, 0.3917], ["O", 0.4421, 0.1519, 0.743], ["O", 0.0351, 0.3116, 0.9599], ["Si", 0.5059, 0.3956, 0.0168], ["O", 0.0401, 0.7937, 0.224], ["O", 0.5616, 0.8737, 0.3045], ["Mg", 0.3365, 0.5501, 0.0383], ["O", 0.6462, 0.921, 0.7183], ["Mg", 0.2381, 0.0944, 0.0655], ["N", 0.2319, 0.7535, 0.8916], ["O", 0.6691, 0.8184, 0.5036], ["Si", 0.1284, 0.5478, 0.6264], ["O", 0.5071, 0.5476, 0.7857], ["O", 0.7406, 0.4672, 0.2443], ["O", 0.9079, 0.1194, 0.4136], ["Si", 0.2991, 0.7038, 0.2644], ["O", 0.8465, 0.4456, 0.7979], ["Mg", 0.9387, 0.9255, 0.8358], ["O", 0.1762, 0.3128, 0.7694], ["N", 0.7024, 0.5142, 0.6322], ["Mg", 0.7436, 0.1849, 0.4315], ["N", 0.0674, 0.5913, 0.7544], ["O", 0.9475, 0.2477, 0.6896], ["Mg", 0.1341, 0.7823, 0.0531], ["O", 0.8263, 0.8526, 0.946], ["O", 0.2453, 0.8317, 0.3023], ["N", 0.0797, 0.4138, 0.572], ["O", 0.1276, 0.4337, 0.2582], ["N", 0.7403, 0.1916, 0.7593], ["O", 0.5966, 0.3385, 0.9259], ["O", 0.5931, 0.1351, 0.517], ["O", 0.0302, 0.67, 0.9805], ["Mg", 0.7797, 0.8907, 0.1242], ["Mg", 0.4796, 0.0462, 0.4175], ["O", 0.822, 0.2602, 0.0428], ["Mg", 0.0969, 0.5304, 0.1121], ["Mg", 0.7903, 0.3413, 0.6532], ["O", 0.3993, 0.1172, 0.1164], ["Mg", 0.8612, 0.6873, 0.9516], ["O", 0.438, 0.6951, 0.2342], ["N", 0.2394, 0.2582, 0.1501], ["N", 0.5212, 0.5471, 0.028], ["Si", 0.5159, 0.808, 0.1824], ["O", 0.9281, 0.8302, 0.5158], ["O", 0.5295, 0.7505, 0.8764], ["Si", 0.9586, 0.1003, 0.2771], ["Si", 0.951, 0.3007, 0.0754], ["Mg", 0.7235, 0.4646, 0.4209], ["O", 0.4935, 0.6188, 0.5754], ["O", 0.8619, 0.0377, 0.1955], ["Mg", 0.0159, 0.982, 0.5298], ["O", 0.067, 0.0057, 0.3127], ["O", 0.0874, 0.6412, 0.5171]]}, "run_times": ["r²SCAN and HSE06 on the channel's crystal in our DFT code (4 atoms): 11 s on 16 vCPUs (Intel Xeon).", "melt, quench and vibrations of the glass with PET-MAD, 6 runs (125 atoms): 2,626 to 3,524 s each on 4 vCPUs (AMD EPYC).", "r²SCAN relaxation of the glass in our DFT code, 6 runs (125 atoms): 134 to 455 s each on 16 vCPUs (AMD EPYC, Intel Xeon).", "levels of the glass in our DFT code, once with HSE06 and twice with dielectric-dependent PBE0, 6 runs (125 atoms): 234 to 472 s each on 16 vCPUs (AMD EPYC, Intel Xeon).", "melt and quench of the insulator on the channel with PET-MAD, 10 runs (312 atoms): 884 to 1,759 s each on 16 vCPUs (AMD EPYC, Intel Xeon).", "r²SCAN relaxation of the stack in our DFT code, 10 runs (402 atoms): 502 to 1,183 s each on 16 vCPUs (AMD EPYC, Intel Xeon)."]}